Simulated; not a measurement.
{"formula": "Ba2Ir3O10", "space_group": "C2/m", "property": "surface energy and work function", "of": {"face": "(2 0 -1)", "terminations": ["Ba2O4, with O at 0.18 Å beneath it as cut", "O, with Ir at 0.92 Å beneath it as cut"]}, "method": {"name": "r²SCAN on a slab", "program": "dft", "known_error": "In our r²SCAN tests on four faces of Fe and Ni, work functions were 0.25 to 1.0 eV too low, and Fe's mean surface energy matched measurement; other magnets' are untested."}, "notes": ["The slab was started in the crystal's magnetic order, and no other was tried at the face.", "The surface stress is rough: in our test on one face of a metal, it went from 0.8 to 1.9 N/m with the mesh and the thickness.", "The moments are sizes, for each element's outermost atoms, however deep those lie. Each is within a sphere whose radius is about 0.4 of its atom's shortest bond, so a change in that bond at the face changes the value by that alone.", "The cut breaks 17.5 Ba–O (2.78 to 3.06 Å) and 10.5 Ir–O (1.95 to 2.05 Å) bonds per nm², for the two new faces together.", "The slab's two sides differ, so its energy and stress are their means, and any pair of numbers is in the order of the terminations.", "The slab is bare and stoichiometric. A learned potential (PET-OMat) chose its cut and starting positions, from which r²SCAN relaxed it, with its middle held. A reconstruction may have been missed, and no other thickness was tried.", "The values leave out spin–orbit coupling.", "The remaining notes are on the crystal's structure and ground state.", "Without a U, r²SCAN can turn an insulating oxide or halide with moments into a metal.", "The magnetic orders were compared without spin–orbit coupling, which is strong on Ir, and can change which is lowest.", "r²SCAN can give a metal moments that are too large, or that the real one lacks, and can choose the wrong order."], "caution": "Some of these results are doubtful; see the notes after them.", "values": {"mean_surface_energy_J_per_m2": 1.14, "work_function_eV": [4.24, 6.11], "mean_tensile_surface_stress_averaged_over_directions_N_per_m": -1.0, "outer_atoms_move_out_from_slab_middle_A": [{"Ba": -0.11, "O": {"least": -0.23, "greatest": 0.4}}, {"O": -0.34}], "moment_within_spheres_of_topmost_atoms_μB": [{"Ir": 0.3, "O": 0.15}, {"Ir": 0.3, "O": 0.37}], "their_moment_within_spheres_in_the_crystal_μB": [{"Ir": 0.61, "O": 0.03}, {"Ir": 0.61, "O": 0.07}]}, "structure": {"cell": {"a": 18.256, "b": 6.082, "c": 7.629, "beta": 112.65}, "sites": [["Ba", "4i", 0.114, 0, 0.7195], ["Ba", "4i", 0.2154, 0, 0.3035], ["Ir", "4g", 0, 0.2474, 0], ["Ir", "4i", 0.3226, 0, 0.9846], ["Ir", "4i", 0.4211, 0, 0.5332], ["O", "4e", 0.25, 0.25, 0], ["O", "4h", 0, 0.295, 0.5], ["O", "4i", 0.022, 0, 0.1752], ["O", "4i", 0.2707, 0, 0.7288], ["O", "4i", 0.3675, 0, 0.2613], ["O", "4i", 0.4754, 0, 0.816], ["O", "8j", 0.1087, 0.2555, 0.017], ["O", "8j", 0.1428, 0.2703, 0.4574]], "relaxed_in": "r²SCAN", "starting_structure": "a calculated one from the Alexandria database", "slab": {"atoms": 120, "thickness_A": 13.7, "surface_cell": {"a": 9.86, "b": 12.16, "gamma": 108.1}}}, "ground_state": {"method": "r²SCAN", "program": "dft", "energy_above_hull_meV_per_atom": 28, "magnetic_order": "antiferromagnetic"}, "notes_on_the_results": {"notes": ["Relaxing moves O atoms by up to 1.8 Å, so the values are of a face that has rearranged, and may no longer end as it was cut.", "Another cut of this face gives 1.04 J/m², as the mean of its two sides.", "The remaining notes are on the crystal's structure and ground state.", "In its magnetic order, a distortion shifts atoms by up to 0.01 Å, which is averaged out in the structure that is given.", "Spin–orbit coupling takes the ground state's density of states at the Fermi level from 0.17 to 0.29 per eV per atom."]}, "run_times": {"this_property": ["The learned potential PET-OMat, first guess at the structure, which DFT may not use (60 atoms): 17 s on 4 vCPUs (AMD EPYC).", "The learned potential PET-OMat, screening and relaxations of candidate slabs, 6 runs: from 7 s (at most 96 atoms) to 13 min (at most 160 atoms, 8 faces) on 16 vCPUs, summing to 28 min.", "r²SCAN relaxation in a fixed cell, 5 runs (120 atoms, spin-polarised, cell with vacuum): from 8.4 min (12 k-points, 9 steps) to 21 min (12 k-points, 13 steps) on 16 vCPUs (AMD EPYC), summing to 79 min.", "r²SCAN single point, 8 runs (spin-polarised): from 6.0 min (60 atoms, 288 k-points) to 21 min (120 atoms, 30 k-points, cell with vacuum) on 16 vCPUs (AMD EPYC), summing to 1.7 h.", "r²SCAN single point with band energies (120 atoms, 36 k-points, bands at 14 k-points, spin-polarised, cell with vacuum): 19 min on 16 vCPUs (AMD EPYC).", "Together these used 61 vCPU-hours.", "These runs were for 5 cuts of its faces together."]}}